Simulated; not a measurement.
{"formula": "FeBO3", "space_group": "R-3c", "property": "the optical frequencies, with the atoms that move in each", "method": {"name": "lattice dynamics at Γ, starting from the crystal as relaxed in r²SCAN+rVV10", "program": "our DFT code", "run_in": "r²SCAN+rVV10", "as_run": ["Our DFT code calculated the vibrations at Γ from displacements in r²SCAN+rVV10, for the relaxed crystal, in its magnetic order."], "in_general": "The harmonic frequencies at the zone centre of the primitive cell are calculated in the ground state's own method and magnetic order, for a metal or an insulator. They leave out the longitudinal shift, anharmonicity and the rest of the zone, so they can't show that a crystal is stable. Against 15 or more crystals' measurements, r²SCAN's and HSE06's highest frequency was typically 2 or 3% off, more if soft. Our DFT code gives the force constants, or VASP the forces on displaced atoms, from which our own scripts take them. The scripts impose the crystal's symmetry and the acoustic sum rule, and find the modes."}, "notes": ["Our DFT code calculated the vibrations at Γ from displacements in r²SCAN+rVV10, for the relaxed crystal, in its magnetic order."], "structure": {"cell": {"a": 4.617, "c": 14.412}, "sites": [["Fe", "6b", 0, 0, 0], ["B", "6a", 0, 0, 0.25], ["O", "18e", 0.2983, 0, 0.25]], "relaxed_in": "r²SCAN+rVV10", "starting_structure": "a measured one from the Crystallography Open Database"}, "values": {"lowest_optical_vibration_at_Γ_in_cm⁻¹": 215, "highest_vibration_at_Γ_without_the_longitudinal_shift_in_cm⁻¹": 1219}, "notes_on_the_results": {"notes": ["Optical vibrations at Γ in cm⁻¹, each with the element that has the largest share of its kinetic energy: 215 (×2, 70% Fe), 224 (48% O), 265 (×2, 51% Fe), 271 (×2, 86% O), 322 (100% Fe), 338 (×2, 66% O), 366 (80% O), 387 (×2, 98% O), 399 (87% O), 490 (76% O), 628 (×2, 91% O), 645 (×2, 90% O), 679 (77% B), 723 (57% B), 927 (100% O), 933 (100% O), 1201 (×2, 74% B), 1219 (×2, 75% B). In a polar crystal these are the transverse frequencies.", "Each element's frequency in cm⁻¹, if one of its atoms moved in every primitive cell, all in step, with the other atoms held, as a root mean square over sites and directions: Fe 244, B 942 and O 583. The root mean square of all the frequencies at Γ, with the three acoustic ones as zero, is 627 cm⁻¹."]}, "run_times": {"this_calculation": ["Our DFT code, r²SCAN+rVV10 finite-difference Γ-point phonons with their ground state (10 atoms, 196 k-points, spin-polarised): 2.7 min on 16 vCPUs (AMD EPYC)."]}}